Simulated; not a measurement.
{"material": "amorphous La₅₉Nb₄₁ oxide", "nominal_atomic_percent": {"La": 20.27, "Nb": 14.09, "O": 65.64}, "how_its_cells_were_made": "The learned potential PET-MAD-S 1.6 cooled 6 melts of about 99 atoms (starting temperature 3600 to 4300 K) at 79 to 94 K/ps, with its pressure corrected to DFT's, to 45% of their starting temperature, and then to 300 K in a few ps. VASP, in r²SCAN+rVV10 without spin, then relaxed each glass's atoms and volume at 0 K. Springs kept the hot anions from pairing. So fast a quench leaves more disorder than a real glass has, and the composition may really crystallise or unmix.", "cells": 6, "density": {"method": "The volume that VASP's r²SCAN+rVV10 gave after the learned potential's quench.", "known_error": "It was 4% from the measured density (root mean square) in 45 oxide glasses and dense films.", "g_per_cm3": 5.63}, "thermal_conductivity": {"method": "Calculated by the harmonic theory of Allen and Feldman, in r²SCAN+rVV10 without spin, by our plane-wave PAW DFT code. That relaxed each cell's atoms again at its volume, to 0.003 eV/Å, and found its force constants by perturbation theory, at 500 eV and Γ. They were interpolated to 4×4×4 wavevectors, with the long-ranged forces of the Born charges. A mode's diffusivity sums its couplings to the others by the heat flux, and we gave that sum's delta function a Gaussian's standard deviation of 0.92 to 0.96 meV, which is four spacings of the lower half of the modes. The modes have Bose–Einstein statistics, and the structure is frozen at every temperature. Anharmonicity, the long free paths of sound waves, any electrons' heat and a film's interfaces are left out.", "known_error": "It usually reads low, and it failed its check on films. For about 55 bulk oxide glasses at room temperature, it gave a median 0.8 of the measured value, and 0.65 to 1.1 for eight in ten. About a quarter of those were measured as diffusivities, which we multiplied by our own heat capacities. For 19 oxide and nitride films the median was 0.8 too, but that range was 0.5 to 1.6, and it predicted the changes between one laboratory's films no better than assuming none. In–Zn and In–Ga–Zn oxides read 0.45 to 0.75, and no oxide of Hf or Zr could be checked. Other temperatures are nearly unchecked, and the cold values can be much lower still, as Si₃N₄'s was at 100 K.", "numerical_tests": "In tests on three to fourteen oxide cells each, other k-points, a higher cutoff or HSE06 moved the value at 300 K by under 2%. Twice the atoms moved Al₂O₃'s by 2%, and SiO₂'s by −1 ± 8%. VASP's force constants, with our own sum, agreed within 3% in two cells.", "cautions": ["Some of these results are doubtful; see the notes after them."], "at_300_k_w_per_m_k": 0.692, "its_standard_error_over_the_cells": 0.01, "by_cell_at_300_k_w_per_m_k": {"1": 0.671, "2": 0.682, "3": 0.728, "4": 0.689, "5": 0.715, "6": 0.668}, "thermal_diffusivity_at_300_k_mm2_per_s": 0.322, "by_temperature_w_per_m_k": {"100 K": 0.387, "150 K": 0.506, "200 K": 0.59, "250 K": 0.65, "300 K": 0.692, "400 K": 0.745, "500 K": 0.774, "600 K": 0.792}, "notes_on_the_results": {"cautions": ["In cells 1, 2, 3 and 4, some interpolated modes away from Γ are imaginary, and are left out."]}}, "minimum_thermal_conductivity": {"method": "Cahill and Pohl's formula, for comparison, with the speeds of sound from Voigt's averages of VASP's r²SCAN+rVV10 elastic constants. For those a learned potential proposed how the ions follow a strain.", "known_error": "For about 75 oxides and nitrides, the value at 300 K was a median 1.0 times the measured one, and 0.7 to 1.6 for eight in ten. Such cells' Young's moduli average about a fifth under the measured ones, so the speeds are probably a tenth low.", "longitudinal_and_transverse_speeds_km_per_s": [4.41, 2.2], "at_300_k_w_per_m_k": 0.74, "at_high_temperature_w_per_m_k": 0.8}, "thermodynamics": {"method": "Our harmonic sums over the same r²SCAN+rVV10 modes of our DFT code, at constant volume.", "known_error": "They weren't checked against measurements. They leave out anharmonicity, expansion, the glass transition and the configurational entropy.", "heat_capacity_j_per_g_k": {"100 K": 0.182, "150 K": 0.259, "200 K": 0.314, "250 K": 0.354, "300 K": 0.382, "400 K": 0.418, "500 K": 0.438, "600 K": 0.45}, "vibrational_entropy_at_300_k_j_per_k_and_mole_of_atoms": 23.2, "zero_point_energy_mev_per_atom": 60.6}, "vibrations": {"method": "Our sums over the same harmonic r²SCAN+rVV10 modes and Allen–Feldman diffusivities of our DFT code, with the cells pooled. A participation ratio is 1 where all atoms share a mode's energy equally.", "known_error": "They weren't checked against measurements. In four cells of various glasses, VASP's wavenumbers agreed within about 5 cm⁻¹ (root mean square). So small a cell describes the lowest band poorly, and overstates a localised mode's participation ratio.", "columns": ["per cent of the modes", "their mean diffusivity in mm²/s", "per cent of the conductivity at 300 K", "their mean participation ratio at Γ", "per cent of the infrared intensity at Γ, by the Born charges of every cell"], "by_wavenumber_per_cm": {"0 to 50": [3.1, 0.735, 8.8, 0.24, 0.4], "50 to 100": [10.2, 0.467, 18.4, 0.26, 1.4], "100 to 150": [11.4, 0.373, 16.2, 0.33, 4.3], "150 to 200": [10.5, 0.292, 11.3, 0.41, 6.4], "200 to 250": [9.2, 0.232, 7.6, 0.42, 7.2], "250 to 300": [8.7, 0.241, 7.1, 0.37, 9.4], "300 to 350": [8.1, 0.264, 6.9, 0.36, 12.2], "350 to 400": [7.9, 0.269, 6.4, 0.34, 9.4], "400 to 450": [5.7, 0.272, 4.4, 0.28, 5.8], "450 to 500": [4.4, 0.236, 2.7, 0.23, 4.9], "500 to 550": [3.7, 0.248, 2.2, 0.19, 6.6], "550 to 600": [3.4, 0.289, 2.1, 0.19, 8.5], "600 to 650": [2.9, 0.319, 1.8, 0.2, 8.5], "650 to 700": [3.0, 0.343, 1.8, 0.21, 7.0], "700 to 750": [2.5, 0.381, 1.5, 0.2, 4.1], "750 to 800": [2.3, 0.202, 0.7, 0.14, 2.2], "800 to 850": [2.5, 0.073, 0.2, 0.09, 1.3], "850 to 900": [0.6, 0.031, 0.0, 0.05, 0.4], "900 to 950": [0.1, 0.055, 0.0, 0.03, 0.1]}}, "dielectric_response": {"method": "Perturbation theory in r²SCAN+rVV10 by our DFT code, on a shifted 2×2×2 mesh, with the ions' part from the harmonic modes at Γ. One soft mode can dominate that part in a cell, so these are medians over every cell.", "known_error": "These weren't themselves checked against measurements. In 356 oxide cells both constants were a median 2% above those of a method in VASP, whose static constant erred by about 25% against measured oxides. That one was 1.6 to 1.8 times too high for five of nine films with much La or Zr, and only 0.4 to 0.6 of the four highest measured constants, those of Nb₂O₅, SrTa₂O₆, LaLuO₃ and a bismuth borate.", "electronic_dielectric_constant": 4.28, "static_dielectric_constant": 24.6, "mean_born_charges_e": {"La": 4.29, "Nb": 5.38, "O": -2.47}}, "run_times": ["r²SCAN+rVV10 relaxation, perturbation theory with a field and Allen–Feldman sums in our DFT code, 6 runs (99 atoms): 500 to 748 s each on 16 vCPUs (AMD EPYC)."]}